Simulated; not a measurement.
{"material": "amorphous SiO₂/largely crystalline HfO₂ with an oxide layer of 75% Al and 25% Po", "family": "dipole layers between amorphous silica and largely crystalline hafnia", "design": {"dopant": "Po", "codopant": "Al", "share": 75}, "added_cations_1e14_per_cm2": {"Al": 5.44, "Po": 1.81}, "method": "Learned potentials made this structure. NEP89 quenched the two films, and PET-MAD relaxed them, and then, with every mass set to 25 u, melted the middle of the stack at 5000 K, held it at 3200 K for 4.5 ps, cooled it to 1400 K in 9 ps and then to 100 K, and relaxed it. r²SCAN at 500 eV (PAW, Γ point, dipole correction) then relaxed it for up to 12 steps, towards 0.12 eV/Å. Atoms tagged 0 stayed where the potentials put them, and those tagged 2 moved as one body. The undoped stacks' and crystalline oxides' values were calculated beforehand in the DFT code, with the same PAW files. A threshold shift is the vacuum step of a blank, which is the same stack with a layer of HfO₂, less this stack's.", "check_against_measurements": "This method missed its check: for six elements, differences between mean shifts were 0.32 V off, where 0.25 was allowed and predicting no change gives 0.44. That supports a large change's direction, and not its size. The other quantities are unchecked. Measured with Al alone, in other stacks: +40 mV for each 10¹⁴/cm² (Suarez-Segovia et al., IEEE Electron Device Letters), and +0.12 V for 0.56 nm of its oxide (Zheng et al., IEEE Transactions on Electron Devices, 2022). No measured shift was compared for Po.", "limits": "There is no silicon channel, gate metal or fixed charge, and the layer was put at the interface by hand. The potentials have no explicit long-range electrostatics. PET-MAD's energies favour large dipoles more than r²SCAN's do, so it probably exaggerates differences between layers. The slab's free faces can set its gap. The melt's height is fixed by an assumed volume for each oxide, which the added thickness mostly repeats.", "note": "This is one small glass. Its step scatters from glass to glass by 0.6 to 1.2 V, depending on the layer, so only the mean of many is a prediction. A state's shares are as the DFT code divides it among the atoms, and another division would give other shares.", "zero_of_the_shifts": "The blank only adds HfO₂ to HfO₂, which should shift nothing, yet its vacuum step lies 0.26 ± 0.05 V from that of the stack with no layer, for an unknown cause. So the zero of these shifts is unsure by about that much, and those from the blank were mostly more negative than the measured ones.", "threshold_shift_of_all_cells_V": {"mean": -0.368, "standard_error": 0.079, "cells": 126, "mean_from_the_stack_with_no_layer": -0.106}, "r2SCAN": {"vacuum_step_hafnia_less_silica_eV": -0.974, "slab_gap_eV": 3.369, "highest_filled_state_shares": {"O": 0.96, "Si": 0.0, "Hf": 0.04, "Al": 0.0, "Po": 0.0}, "lowest_empty_state_shares": {"O": 0.5, "Si": 0.01, "Hf": 0.06, "Al": 0.02, "Po": 0.41}, "threshold_shift_V": 0.2, "largest_force_left_eV_per_angstrom": 0.038, "dopants": {"Al": {"effective_coordination_number": 4.4, "oxygen_bond_angstrom": 1.824, "share_of_its_oxygens_on_Si": 0.38, "share_of_its_oxygens_on_Hf": 0.71}, "Po": {"effective_coordination_number": 4.65, "oxygen_bond_angstrom": 2.154, "share_of_its_oxygens_on_Si": 0.0, "share_of_its_oxygens_on_Hf": 1.0}}, "Si_O_Si_bridges": 44, "oxygens_on_one_Si": 9, "O_O_bonds": 0}, "structure_from_the_learned_potentials": {"cell_angstrom": [10.5, 10.5, 29.0], "elements": "O O O O O O Si O O O O Si O Si O O O O O O Si Si O O O Si O O Si Si O O Si O O O Si Si O O O Si O Si O Si O O O O O Si Si Si O O Si Si O Si O Si O Si O O O Si O O O Si O O O Hf O O O Hf Hf Hf O O O Hf Hf O O O O O O O O O O O Hf O O Hf O Hf O Hf O O Hf Hf O O Hf O O Hf Hf Hf O O O O O Hf Hf Hf O O O O O O Hf O O O Hf Hf O O Hf Hf O O O O Al Po Al O O Al Al O O Al O Po O O O O Al O O", "tags": "100011010110110101000100011010111101001101001011100110001101101100100010121122221211212212122221111112212112212121122112222121111212211211122212111111111111111111111", "positions_angstrom": [[9.867, 5.09, 12.597], [0.661, 9.747, 8.332], [6.392, 0.08, 6.067], [7.056, 6.276, 7.957], [8.427, 0.605, 12.145], [6.562, 4.57, 9.928], [3.548, 4.322, 8.579], [1.86, 2.747, 14.967], [1.014, 5.761, 5.709], [2.132, 9.016, 10.738], [6.454, 8.402, 13.564], [2.032, 4.522, 6.008], [5.311, 6.947, 11.344], [7.197, 9.774, 9.923], [0.21, 8.219, 6.214], [8.705, 2.282, 9.655], [8.786, 9.761, 7.057], [3.615, 5.466, 9.726], [6.623, 9.384, 8.482], [3.448, 2.837, 9.226], [7.683, 5.137, 8.888], [5.582, 8.301, 12.181], [4.848, 4.446, 7.61], [6.923, 8.059, 6.132], [3.56, 4.6, 5.356], [10.327, 6.016, 9.664], [4.785, 4.575, 11.904], [0.083, 6.417, 8.121], [1.61, 10.163, 9.651], [8.781, 2.547, 8.082], [8.706, 9.149, 10.08], [2.856, 6.715, 11.923], [2.629, 8.346, 12.128], [1.461, 3.369, 12.434], [0.452, 0.403, 5.954], [9.64, 2.603, 11.761], [10.4, 6.648, 6.51], [6.131, 1.59, 6.635], [0.497, 4.664, 10.304], [8.641, 7.459, 12.164], [1.228, 3.154, 5.559], [0.102, 3.926, 11.737], [7.602, 1.926, 7.194], [0.953, 1.858, 6.52], [0.166, 7.342, 10.531], [5.069, 4.354, 6.003], [8.735, 5.829, 9.896], [6.41, 9.193, 11.185], [6.874, 2.818, 11.791], [2.431, 1.623, 7.13], [10.278, 2.245, 7.574], [1.826, 2.171, 13.491], [7.909, 1.81, 11.037], [3.51, 1.493, 8.322], [5.62, 2.829, 5.683], [5.017, 1.381, 7.788], [8.608, 6.033, 12.96], [6.386, 4.323, 11.527], [8.871, 6.285, 6.024], [4.066, 5.899, 11.206], [0.785, 0.796, 10.415], [7.275, 6.494, 6.365], [7.21, 5.273, 12.559], [9.584, 8.347, 11.196], [2.263, 4.556, 7.62], [8.531, 4.134, 7.95], [6.928, 0.834, 10.132], [10.399, 9.663, 6.887], [6.222, 5.468, 5.611], [3.064, 0.186, 9.131], [1.821, 8.602, 13.511], [7.186, 9.444, 6.946], [4.026, 6.812, 14.915], [4.004, 10.26, 23.631], [5.191, 7.785, 17.531], [9.405, 7.689, 19.388], [9.24, 2.614, 21.63], [7.5, 7.82, 23.586], [7.506, 10.263, 23.634], [5.752, 3.861, 23.214], [5.647, 8.07, 15.692], [7.503, 1.203, 22.109], [1.135, 9.855, 15.603], [8.836, 0.95, 17.857], [4.002, 2.567, 23.581], [9.019, 2.167, 19.435], [4.006, 6.447, 22.108], [9.253, 0.083, 21.82], [4.077, 9.35, 15.358], [4.001, 5.01, 23.639], [7.062, 9.185, 19.075], [2.246, 2.607, 21.629], [0.507, 5.007, 23.644], [9.248, 7.861, 21.628], [5.755, 0.084, 21.817], [7.363, 1.247, 20.06], [6.354, 6.071, 15.838], [4.134, 2.992, 18.028], [2.417, 2.414, 19.44], [7.631, 6.729, 19.977], [0.491, 1.65, 19.866], [5.756, 9.112, 23.206], [5.749, 2.611, 21.626], [2.36, 8.074, 15.947], [7.502, 5.012, 23.643], [7.346, 5.039, 17.594], [7.324, 9.045, 16.17], [0.497, 2.565, 23.584], [9.25, 3.862, 23.218], [2.327, 8.026, 19.417], [5.755, 5.332, 21.824], [3.979, 1.246, 20.014], [7.503, 6.45, 22.114], [0.555, 9.178, 19.503], [2.561, 6.82, 17.686], [2.257, 9.109, 23.207], [0.507, 6.444, 22.111], [5.761, 7.485, 19.416], [1.897, 1.866, 17.555], [2.262, 7.856, 21.622], [7.496, 2.569, 23.587], [4.01, 7.818, 23.579], [9.255, 5.335, 21.831], [3.671, 5.21, 18.301], [4.003, 1.198, 22.106], [9.175, 7.737, 15.848], [3.437, 4.534, 16.258], [4.332, 9.076, 19.672], [0.533, 6.716, 19.898], [0.512, 7.815, 23.578], [2.354, 9.242, 17.693], [2.255, 5.329, 21.821], [9.254, 9.114, 23.211], [6.114, 0.731, 17.673], [4.337, 1.828, 15.711], [0.505, 10.256, 23.637], [4.479, 0.449, 14.242], [5.604, 0.139, 19.562], [6.369, 3.599, 16.426], [2.251, 0.081, 21.818], [0.502, 1.197, 22.111], [2.253, 3.861, 23.214], [8.671, 6.574, 17.513], [5.756, 7.86, 21.622], [3.888, 6.559, 19.949], [9.392, 8.962, 17.62], [7.739, 10.049, 17.602], [4.951, 4.924, 14.922], [2.886, 2.727, 16.371], [3.228, 1.454, 13.1], [0.672, 0.959, 13.358], [0.428, 9.703, 13.919], [10.258, 0.833, 11.811], [6.375, 0.495, 13.975], [8.614, 6.383, 14.515], [5.444, 2.238, 17.061], [8.468, 3.823, 18.619], [0.602, 10.431, 17.655], [2.271, 4.325, 19.27], [5.723, 5.435, 18.615], [9.183, 9.392, 14.389], [0.567, 7.315, 15.733], [7.703, 9.957, 13.516], [10.332, 9.468, 12.097], [4.132, 9.006, 12.499]]}, "structure_after_r2SCAN": {"cell_angstrom": [10.5, 10.5, 29.0], "elements": "O O O O O O Si O O O O Si O Si O O O O O O Si Si O O O Si O O Si Si O O Si O O O Si Si O O O Si O Si O Si O O O O O Si Si Si O O Si Si O Si O Si O Si O O O Si O O O Si O O O Hf O O O Hf Hf Hf O O O Hf Hf O O O O O O O O O O O Hf O O Hf O Hf O Hf O O Hf Hf O O Hf O O Hf Hf Hf O O O O O Hf Hf Hf O O O O O O Hf O O O Hf Hf O O Hf Hf O O O O Al Po Al O O Al Al O O Al O Po O O O O Al O O", "tags": "100011010110110101000100011010111101001101001011100110001101101100100010121122221211212212122221111112212112212121122112222121111212211211122212111111111111111111111", "positions_angstrom": [[9.824, 5.076, 12.555], [0.661, 9.747, 8.332], [6.392, 0.08, 6.067], [7.056, 6.276, 7.957], [8.392, 0.591, 12.128], [6.549, 4.564, 9.908], [3.548, 4.322, 8.579], [1.783, 2.746, 14.893], [1.014, 5.761, 5.709], [2.113, 9.0, 10.706], [6.422, 8.404, 13.524], [2.032, 4.522, 6.008], [5.284, 6.954, 11.321], [7.191, 9.79, 9.915], [0.21, 8.219, 6.214], [8.695, 2.263, 9.643], [8.786, 9.761, 7.057], [3.602, 5.48, 9.708], [6.623, 9.384, 8.482], [3.448, 2.837, 9.226], [7.683, 5.137, 8.888], [5.553, 8.314, 12.144], [4.848, 4.446, 7.61], [6.923, 8.059, 6.132], [3.56, 4.6, 5.356], [10.314, 6.012, 9.655], [4.755, 4.578, 11.879], [0.083, 6.417, 8.121], [1.606, 10.166, 9.639], [8.781, 2.547, 8.082], [8.692, 9.146, 10.063], [2.834, 6.712, 11.91], [2.601, 8.342, 12.1], [1.408, 3.348, 12.368], [0.452, 0.403, 5.954], [9.575, 2.59, 11.741], [10.4, 6.648, 6.51], [6.131, 1.59, 6.635], [0.465, 4.641, 10.267], [8.604, 7.441, 12.132], [1.228, 3.154, 5.559], [0.048, 3.909, 11.693], [7.602, 1.926, 7.194], [0.953, 1.858, 6.52], [0.15, 7.328, 10.534], [5.069, 4.354, 6.003], [8.722, 5.831, 9.897], [6.386, 9.199, 11.156], [6.84, 2.816, 11.778], [2.431, 1.623, 7.13], [10.278, 2.245, 7.574], [1.763, 2.156, 13.427], [7.896, 1.821, 11.034], [3.51, 1.493, 8.322], [5.62, 2.829, 5.683], [5.017, 1.381, 7.788], [8.566, 6.017, 12.93], [6.355, 4.316, 11.502], [8.871, 6.285, 6.024], [4.044, 5.907, 11.188], [0.774, 0.792, 10.406], [7.275, 6.494, 6.365], [7.165, 5.268, 12.537], [9.557, 8.332, 11.179], [2.263, 4.556, 7.62], [8.531, 4.134, 7.95], [6.909, 0.845, 10.127], [10.399, 9.663, 6.887], [6.222, 5.468, 5.611], [3.064, 0.186, 9.131], [1.783, 8.606, 13.47], [7.186, 9.444, 6.946], [3.958, 6.823, 14.852], [3.874, 10.259, 23.522], [5.068, 7.815, 17.446], [9.289, 7.692, 19.287], [9.11, 2.612, 21.52], [7.37, 7.819, 23.476], [7.376, 10.262, 23.524], [5.621, 3.86, 23.104], [5.57, 8.086, 15.627], [7.373, 1.202, 21.999], [1.082, 9.906, 15.537], [8.768, 0.956, 17.751], [3.871, 2.566, 23.471], [8.897, 2.167, 19.336], [3.876, 6.446, 21.998], [9.123, 0.082, 21.71], [4.011, 9.38, 15.296], [3.87, 5.009, 23.53], [6.944, 9.189, 18.98], [2.116, 2.606, 21.519], [0.376, 5.006, 23.534], [9.118, 7.86, 21.519], [5.625, 0.083, 21.707], [7.255, 1.238, 19.948], [6.282, 6.097, 15.763], [4.013, 2.995, 17.931], [2.291, 2.42, 19.342], [7.506, 6.714, 19.857], [0.373, 1.625, 19.738], [5.626, 9.111, 23.096], [5.619, 2.61, 21.516], [2.294, 8.119, 15.898], [7.371, 5.011, 23.534], [7.244, 5.07, 17.517], [7.237, 9.076, 16.089], [0.366, 2.564, 23.475], [9.12, 3.861, 23.109], [2.213, 8.047, 19.327], [5.625, 5.33, 21.714], [3.852, 1.245, 19.895], [7.373, 6.449, 22.004], [0.45, 9.178, 19.417], [2.45, 6.828, 17.593], [2.127, 9.108, 23.097], [0.377, 6.443, 22.002], [5.637, 7.486, 19.326], [1.776, 1.851, 17.457], [2.132, 7.855, 21.512], [7.366, 2.568, 23.477], [3.88, 7.817, 23.47], [9.124, 5.334, 21.722], [3.534, 5.22, 18.214], [3.873, 1.197, 21.997], [9.093, 7.749, 15.788], [3.333, 4.548, 16.164], [4.209, 9.073, 19.598], [0.398, 6.707, 19.791], [0.381, 7.814, 23.468], [2.267, 9.281, 17.636], [2.124, 5.328, 21.712], [9.124, 9.113, 23.102], [6.019, 0.748, 17.583], [4.258, 1.844, 15.623], [0.374, 10.255, 23.527], [4.415, 0.455, 14.163], [5.478, 0.138, 19.467], [6.253, 3.632, 16.352], [2.121, 0.08, 21.708], [0.372, 1.196, 22.001], [2.122, 3.86, 23.104], [8.601, 6.577, 17.437], [5.626, 7.859, 21.512], [3.757, 6.552, 19.844], [9.285, 8.984, 17.545], [7.643, 10.068, 17.528], [4.862, 4.95, 14.89], [2.797, 2.725, 16.296], [3.16, 1.442, 13.019], [0.613, 0.952, 13.311], [0.38, 9.702, 13.881], [10.215, 0.808, 11.773], [6.309, 0.508, 13.913], [8.57, 6.352, 14.485], [5.351, 2.256, 16.983], [8.342, 3.807, 18.507], [0.498, 10.455, 17.585], [2.123, 4.324, 19.16], [5.594, 5.452, 18.492], [9.13, 9.406, 14.345], [0.488, 7.392, 15.659], [7.65, 9.976, 13.491], [10.299, 9.456, 12.072], [4.101, 9.016, 12.462]]}, "run_times": ["melt and quench of 2 cells with the learned potential PET-MAD, 64 runs (165 atoms): 3,810 to 7,407 s each on 4 vCPUs (AMD EPYC).", "r²SCAN relaxation, 127 runs (165 atoms): 298 to 1,766 s each on 16 vCPUs (AMD EPYC, Intel Xeon).", "HSE06 single point, 4 runs (165 atoms): 636 to 881 s each on 16 vCPUs (AMD EPYC, Intel Xeon)."]}